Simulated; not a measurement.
{"series": "Ions by the loss of py from MCl3(py), in the gas", "what_changes": "the central atom, M", "about": "These values are gathered from the members' own records, and the series may have further members that aren't given here. A pair of members is compared in the methods that have both. The methods disagree on it if two put it in opposite orders, each by more than any stated margin, and it's otherwise too close to tell if one is within that margin. Signs are counted likewise. A percentage is null where the mean size is within the margin. Agreement between methods doesn't show that they're right.", "quantities": [{"quantity": "the threshold at 0 K of dissociative ionisation, in eV", "methods_and_checks": ["A threshold is the least energy that an electron has to bring for the parts at rest, with no barrier or resonance calculated, and a negative one means that the step gives out energy. Single points in PySCF, in a triple-zeta basis with diffuse functions (quadruple zeta for CCSD(T)), on ωB97X-D3(BJ) structures, with a shared spin–orbit shift and, unless the value is vertical, zero-point energy. A member may never have been made. Each ion has the lowest form that any start reached. Other isomers weren't searched for, and may lie lower. The check that follows covers only the members that are marked as within it. On 16 measured thresholds of dissociative ionisation (of halomethanes, three hydrides and three carbonyls), ωB97M-V is off by a mean of 0.25 eV (2.1%), which passes the limit of 3% that was set beforehand, as do its trends."], "members": [{"member": "e⁻ + ScCl3(py) → ScCl3⁺ + pyridine + 2 e⁻", "ωB97M-V": 12.65, "PBE0-D3(BJ)": 12.45, "r²SCAN-D4": 12.37, "B2GP-PLYP-D3(BJ)": 12.8}, {"member": "e⁻ + YCl3(py) → YCl3⁺ + pyridine + 2 e⁻", "ωB97M-V": 12.23, "PBE0-D3(BJ)": 12.02, "r²SCAN-D4": 11.94, "B2GP-PLYP-D3(BJ)": 12.35}, {"member": "e⁻ + LaCl3(py) → LaCl3⁺ + pyridine + 2 e⁻", "ωB97M-V": 11.5, "PBE0-D3(BJ)": 11.32, "r²SCAN-D4": 11.21, "B2GP-PLYP-D3(BJ)": 11.63}, {"member": "e⁻ + BCl3(py) → BCl3⁺ + pyridine + 2 e⁻", "ωB97M-V": 12.54, "PBE0-D3(BJ)": 12.4, "r²SCAN-D4": 12.24, "B2GP-PLYP-D3(BJ)": 12.55, "CCSD(T)": 12.72}, {"member": "e⁻ + AlCl3(py) → AlCl3⁺ + pyridine + 2 e⁻", "ωB97M-V": 13.13, "PBE0-D3(BJ)": 12.97, "r²SCAN-D4": 12.89, "B2GP-PLYP-D3(BJ)": 13.19, "CCSD(T)": 13.31}, {"member": "e⁻ + InCl3(py) → InCl3⁺ + pyridine + 2 e⁻", "ωB97M-V": 12.43, "PBE0-D3(BJ)": 12.22, "r²SCAN-D4": 12.2, "B2GP-PLYP-D3(BJ)": 12.5}], "agreement": {"margin": 0.05, "all methods": {"on_each_member's_sign": {"agree": 6, "disagree": 0}, "on_each_pair's_order": {"agree": 13, "disagree": 0, "too_close_to_tell": 2}}, "PBE0-D3(BJ) against ωB97M-V": {"on_each_member's_sign": {"agree": 6, "disagree": 0}, "on_each_pair's_order": {"agree": 14, "disagree": 0, "too_close_to_tell": 1}, "mean_difference": -0.183, "mean_absolute_difference_as_percent_of_the_mean_size": 1.5, "mean_absolute_difference_in_changes_between_members_as_percent_of_their_mean_size": 5.5}, "r²SCAN-D4 against ωB97M-V": {"on_each_member's_sign": {"agree": 6, "disagree": 0}, "on_each_pair's_order": {"agree": 14, "disagree": 0, "too_close_to_tell": 1}, "mean_difference": -0.272, "mean_absolute_difference_as_percent_of_the_mean_size": 2.2, "mean_absolute_difference_in_changes_between_members_as_percent_of_their_mean_size": 5.4}, "B2GP-PLYP-D3(BJ) against ωB97M-V": {"on_each_member's_sign": {"agree": 6, "disagree": 0}, "on_each_pair's_order": {"agree": 14, "disagree": 0, "too_close_to_tell": 1}, "mean_difference": 0.09, "mean_absolute_difference_as_percent_of_the_mean_size": 0.7, "mean_absolute_difference_in_changes_between_members_as_percent_of_their_mean_size": 10.1}, "CCSD(T) against ωB97M-V": {"on_each_member's_sign": {"agree": 2, "disagree": 0}, "on_each_pair's_order": {"agree": 1, "disagree": 0}, "mean_difference": 0.18, "mean_absolute_difference_as_percent_of_the_mean_size": 1.4, "mean_absolute_difference_in_changes_between_members_as_percent_of_their_mean_size": 0.0}}}, {"quantity": "the threshold at 0 K of dissociative attachment, with the electron on what remains, in eV", "methods_and_checks": ["A threshold is the least energy that an electron has to bring for the parts at rest, with no barrier or resonance calculated, and a negative one means that the step gives out energy. Single points in PySCF, in a triple-zeta basis with diffuse functions (quadruple zeta for CCSD(T)), on ωB97X-D3(BJ) structures, with a shared spin–orbit shift and, unless the value is vertical, zero-point energy. A member may never have been made. Each ion has the lowest form that any start reached. Other isomers weren't searched for, and may lie lower. Thresholds of attachment aren't checked against measurements."], "members": [{"member": "e⁻ + ScCl3(py) → ScCl3⁻ + pyridine", "ωB97M-V": -0.21, "PBE0-D3(BJ)": -0.14, "r²SCAN-D4": -0.12, "B2GP-PLYP-D3(BJ)": 0.06}, {"member": "e⁻ + YCl3(py) → YCl3⁻ + pyridine", "ωB97M-V": 0.18, "PBE0-D3(BJ)": 0.08, "r²SCAN-D4": 0.03, "B2GP-PLYP-D3(BJ)": 0.23}, {"member": "e⁻ + LaCl3(py) → LaCl3⁻ + pyridine", "ωB97M-V": 0.03, "PBE0-D3(BJ)": -0.08, "r²SCAN-D4": -0.15, "B2GP-PLYP-D3(BJ)": 0.05}, {"member": "e⁻ + BCl3(py) → BCl3⁻ + pyridine", "ωB97M-V": 0.72, "PBE0-D3(BJ)": 0.58, "r²SCAN-D4": 0.45, "B2GP-PLYP-D3(BJ)": 0.68, "CCSD(T)": 0.68}, {"member": "e⁻ + AlCl3(py) → AlCl3⁻ + pyridine", "ωB97M-V": 0.5, "PBE0-D3(BJ)": 0.32, "r²SCAN-D4": 0.3, "B2GP-PLYP-D3(BJ)": 0.48, "CCSD(T)": 0.45}, {"member": "e⁻ + InCl3(py) → InCl3⁻ + pyridine", "ωB97M-V": -1.01, "PBE0-D3(BJ)": -1.05, "r²SCAN-D4": -1.11, "B2GP-PLYP-D3(BJ)": -0.92}], "agreement": {"margin": 0.05, "all methods": {"on_each_member's_sign": {"agree": 3, "disagree": 1, "too_close_to_tell": 2}, "on_each_pair's_order": {"agree": 14, "disagree": 0, "too_close_to_tell": 1}}, "PBE0-D3(BJ) against ωB97M-V": {"on_each_member's_sign": {"agree": 5, "disagree": 0, "too_close_to_tell": 1}, "on_each_pair's_order": {"agree": 15, "disagree": 0}, "mean_difference": -0.0833, "mean_absolute_difference_as_percent_of_the_mean_size": 24.2, "mean_absolute_difference_in_changes_between_members_as_percent_of_their_mean_size": 14.3}, "r²SCAN-D4 against ωB97M-V": {"on_each_member's_sign": {"agree": 4, "disagree": 0, "too_close_to_tell": 2}, "on_each_pair's_order": {"agree": 14, "disagree": 0, "too_close_to_tell": 1}, "mean_difference": -0.135, "mean_absolute_difference_as_percent_of_the_mean_size": 37.4, "mean_absolute_difference_in_changes_between_members_as_percent_of_their_mean_size": 19.5}, "B2GP-PLYP-D3(BJ) against ωB97M-V": {"on_each_member's_sign": {"agree": 4, "disagree": 1, "too_close_to_tell": 1}, "on_each_pair's_order": {"agree": 14, "disagree": 0, "too_close_to_tell": 1}, "mean_difference": 0.0617, "mean_absolute_difference_as_percent_of_the_mean_size": 18.5, "mean_absolute_difference_in_changes_between_members_as_percent_of_their_mean_size": 17.5}, "CCSD(T) against ωB97M-V": {"on_each_member's_sign": {"agree": 2, "disagree": 0}, "on_each_pair's_order": {"agree": 1, "disagree": 0}, "mean_difference": -0.045, "mean_absolute_difference_as_percent_of_the_mean_size": 7.4, "mean_absolute_difference_in_changes_between_members_as_percent_of_their_mean_size": 4.5}}}]}